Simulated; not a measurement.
{"formula": "PdTe2O5", "space_group": "C2/c", "property": "Bader charges", "method": {"name": "r²SCAN+rVV10, with Bader's analysis of the density", "program": "our DFT code", "known_error": "In our tests on over 100 crystals, our DFT code's and VASP's mean charges of an element differed by 0.01 e in the median, and by about 0.3 e at most, in perchlorates, where our DFT code's match a calculation with all the electrons."}, "notes": ["Sites are numbered by element in the order of the structure's list, and are given only where an element's atoms differ by 0.05 e or more.", "A Bader charge is not an oxidation state: in a salt it's usually smaller, and in an alloy it also counts how the atoms share the space.", "Our own script averages the atoms' charges, and gives any maximum of the density on a bond between two like atoms of a non-metal or metalloid to those atoms.", "The values leave out spin–orbit coupling."], "caution": "The crystal's structure or ground state is in some doubt; see the notes after the results.", "structure": {"cell": {"a": 12.422, "b": 5.406, "c": 7.456, "beta": 111.59}, "sites": [["Pd", "4a", 0, 0, 0], ["Te", "8f", 0.1546, 0.4616, 0.3411], ["O", "4e", 0, 0.5896, 0.25], ["O", "8f", 0.1307, 0.2402, 0.1363], ["O", "8f", 0.1368, 0.2312, 0.5223]], "relaxed_in": "r²SCAN+rVV10", "starting_structure": "a calculated one from the Open Quantum Materials Database"}, "values": {"mean_charges_e": {"Pd": 0.99, "Te": 2.43, "O": -1.17}, "charges_of_unlike_sites_e": {"O1": -1.24, "O2": -1.15, "O3": -1.16}, "mean_basin_volumes_Å3": {"Pd": 17.1, "Te": 16.6, "O": 13.2}}, "ground_state": {"method": "r²SCAN+rVV10", "program": "our DFT code", "energy_above_hull_meV_per_atom": 72, "magnetic_order": "none"}, "notes_on_the_results": {"notes": ["The remaining notes are on the crystal's structure and ground state.", "In our tests on compounds of Rh, Ir, Pd, Pt or Au with oxygen or a halogen, so narrow a gap in r²SCAN+rVV10 was typically 45 to 65% narrower than HSE06's, which may itself be too wide."]}, "run_times": {"this_property": ["Our DFT code, r²SCAN+rVV10 single point with Bader charges (16 atoms, 200 k-points): 14 s on 16 vCPUs (AMD EPYC)."]}}